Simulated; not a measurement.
{"formula": "C14H20MnN2O10", "space_group": "P-1", "property": "band gap", "method": {"name": "HSE06, without phonons or spin–orbit coupling", "program": "dft", "known_error": "In our tests on eight chalcogenides of divalent manganese, HSE06 missed the measured gap by 0.3 eV on average, and was about 1 eV too narrow in the one oxide."}, "notes": ["The least direct gap is taken within one spin.", "Excitations within a partly filled d shell can absorb light far below this gap.", "Coordinates of k are in the reciprocal axes of the conventional cell.", "The remaining notes are on the crystal's structure and ground state.", "r²SCAN+rVV10 can choose the wrong magnetic order, or give one to a crystal that really has none."], "caution": "The crystal's structure or ground state is in some doubt; see the notes after the results.", "structure": {"cell": {"a": 5.345, "b": 8.487, "c": 9.933, "alpha": 105.63, "beta": 99.94, "gamma": 103.32}, "sites": [["N", "2i", 0.1396, 0.2749, 0.6188], ["H", "2i", 0.193, 0.2557, 0.8261], ["H", "2i", 0.1869, 0.3509, 0.1266], ["H", "2i", 0.225, 0.8344, 0.3533], ["H", "2i", 0.2637, 0.7905, 0.0615], ["H", "2i", 0.3254, 0.2517, 0.3108], ["H", "2i", 0.4214, 0.3116, 0.0548], ["H", "2i", 0.4338, 0.9657, 0.6188], ["H", "2i", 0.4607, 0.3986, 0.7989], ["H", "2i", 0.4804, 0.9684, 0.1388], ["H", "2i", 0.4986, 0.3765, 0.5784], ["Mn", "1a", 0, 0, 0], ["C", "2i", 0.0736, 0.8694, 0.6804], ["C", "2i", 0.1179, 0.8197, 0.4344], ["C", "2i", 0.1301, 0.4973, 0.84], ["C", "2i", 0.1968, 0.2307, 0.3811], ["C", "2i", 0.2273, 0.891, 0.5793], ["C", "2i", 0.2451, 0.3531, 0.7745], ["C", "2i", 0.294, 0.3004, 0.5273], ["O", "2i", 0.09, 0.5016, 0.226], ["O", "2i", 0.1752, 0.9379, 0.8167], ["O", "2i", 0.2533, 0.2575, 0.0741], ["O", "2i", 0.2712, 0.6009, 0.9606], ["O", "2i", 0.2898, 0.9099, 0.1217]], "relaxed_in": "r²SCAN+rVV10", "starting_structure": "a measured one from the Crystallography Open Database"}, "values": {"band_gap_eV": 3.74, "gap_type": "between opposite spins", "valence_top_at": "zone-boundary point k = (0, 0, 0.5)", "conduction_bottom_at": "zone-boundary point k = (0.5, −0.5, 0)", "least_direct_gap_eV": 3.91, "least_direct_gap_at": "zone-boundary point k = (−0.5, 0.5, 0.5)"}, "ground_state": {"method": "r²SCAN+rVV10", "program": "dft", "energy_above_hull_meV_per_atom": 147, "band_gap_eV": 2.07, "magnetic_order": "ferromagnetic", "kind_of_order_is_decided_in_this_method": false}, "notes_on_the_results": {"notes": ["The valence top is in the majority spin, and the conduction bottom in the other.", "The remaining notes are on the crystal's structure and ground state.", "Its volume ends 7% smaller and its cell's b ends 6% shorter than in the measured structure from which it began. The calculation leaves out thermal and zero-point expansion.", "The magnetic order is undecided, since the lowest states are too close to rank with confidence.", "The gap depends on the order: in r²SCAN+rVV10 and on the same k-points, another state, with opposed spins and no net moment, has a gap that is 0.11 eV wider."]}, "run_times": {"this_property": ["HSE06 single point with band energies (47 atoms, 24 k-points, bands at 5 k-points, spin-polarised): 64 s on 16 vCPUs (AMD EPYC)."]}}